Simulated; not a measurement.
{"formula": "Sn3Bi3Sb", "space_group": "P-1", "property": "plasma frequency and Fermi velocity", "method": {"name": "r²SCAN+rVV10", "program": "The DFT code and BoltzTraP2 26.3.1", "known_error": "In our tests on 28 metals, its plasma frequencies missed the measured ones by 13% in the median and were mostly too high, most of all in the magnets Fe and FeSn, at 1.7 and 2.6 times the measured."}, "notes": ["BoltzTraP2 interpolated the bands from 15744 irreducible k-points. The sums over the Fermi surface are at 300 K, without spin–orbit coupling. The plasma frequency is Drude's, unscreened. All electrons are taken to have one mean free path λ, which isn't calculated. Correlations that make electrons heavier are left out."], "caution": "Some of these results are doubtful; see the notes after them.", "structure": {"cell": {"a": 7.01, "b": 6.986, "c": 9.345, "alpha": 90.04, "beta": 107.01, "gamma": 101.52}, "sites": [["Sn", "2i", 0.0476, 0.0994, 0.288], ["Sn", "2i", 0.1575, 0.5247, 0.4176], ["Sn", "2i", 0.3779, 0.1841, 0.1364], ["Bi", "2i", 0.2534, 0.7556, 0.9972], ["Bi", "2i", 0.3135, 0.945, 0.5728], ["Bi", "2i", 0.4665, 0.3964, 0.7097], ["Sb", "2i", 0.1051, 0.3155, 0.8537]], "relaxed_in": "r²SCAN+rVV10", "starting_structure": "a calculated one from the Alexandria database"}, "values": {"plasma_frequency_eV": 7.39, "rms_fermi_velocity_1e5_m_per_s": 11.5, "resistivity_times_mean_free_path_1e-16_ohm_m2": 11.0, "lowest_plasma_frequency_eV": 6.55, "highest_plasma_frequency_eV": 8.08, "resistivity_times_mean_free_path_along_best_axis_1e-16_ohm_m2": 9.57, "resistivity_times_mean_free_path_along_worst_axis_1e-16_ohm_m2": 13.3}, "ground_state": {"method": "r²SCAN+rVV10", "program": "dft", "energy_above_hull_meV_per_atom": 67, "magnetic_order": "none"}, "notes_on_the_results": {"notes": ["The plasma frequency is 8.08 eV at 21° from [10−1], 7.46 at 22° from the normal to the ac plane and 6.55 at 15° from [1−11], with a root mean square of 7.39. On their own k-mesh, these sums have 0.48 states per eV and atom at the Fermi level.", "The resistivity times λ is 9.57 × 10⁻¹⁶ Ω m² at 20° from [10−1], 10.9 at 22° from the normal to the ac plane and 13.3 at 14° from [1−11], with a harmonic mean of 11.0.", "These figures aren't quite converged: between the two densest k-meshes that were used, the lowest, the middle and the highest plasma frequency differ by 0.25, 0.32 and 0.29 eV, and their root mean square by 4%.", "The remaining notes are on the crystal's structure and ground state.", "The crystal's relaxation moved far from the starting structure."]}, "run_times": {"this_property": ["r²SCAN+rVV10 single point with band energies, 24 runs (14 atoms, 120 k-points): from 30 s (bands at 99 k-points) to 4.2 min (bands at 1,574 k-points) on 16 vCPUs, summing to 57 min.", "BoltzTraP2, band interpolation and Boltzmann transport, 4 runs (14 atoms): from 8 s (8 bands, 99 irreducible k-points) to 35 s (10 bands, 2,058 irreducible k-points) on 4 vCPUs (AMD EPYC), summing to 68 s.", "BoltzTraP2, band interpolation and Boltzmann transport, 2 runs (14 atoms, 10 bands): 85 s (5,748 irreducible k-points) and 12 min (15,744 irreducible k-points) on 32 vCPUs.", "Together these used 22 vCPU-hours."]}}